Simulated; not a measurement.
{"formula": "SiO2", "space_group": "Ia-3d", "property": "orbital make-up of the electronic states", "method": {"name": "r²SCAN, with Löwdin's projections of the states", "program": "our DFT code", "known_error": "In our tests on 61 crystals, our DFT code and VASP agreed within 0.05 eV on a centre and 1 point on a share nine times in ten, but another choice of orbitals often changes a share by 10 to 60% of itself, and typically moves a centre by 0.1 eV, or by 0.3 for an early metal's d and 0.7 for a metal's p."}, "notes": ["Our DFT code projects the states on free atoms' orbitals, made orthogonal by Löwdin's method, and our own script averages over energy, so counts and shares are approximate.", "A shell's centre is the mean energy of the middle 80% of its filled states, over all its element's atoms, and its marks are the means around their 10% and 90% points. Its count includes its share of the bonds, so a formally empty shell has one too.", "What a shell has below the lowest energy that is counted, as in the 2s bands of N, O and F, is left out, so its count can be short.", "Energies are from the valence-band top, and states are counted down to −12 eV. A shell may have gaps between its marks, so its centre is a mean and needn't be a level. Weight in a distant band can pull a mark far out, and the centre too.", "The shares of the highest filled and the lowest empty state are means over any states that are degenerate with them. Those within 0.3 eV can differ, since a flatter band nearby can outweigh that state.", "The remaining notes are on the crystal's structure and ground state.", "The gap in r²SCAN is typically 20 to 30% too narrow, by our tests."], "caution": "Some of these results are doubtful; see the notes after them.", "values": {"filled_shells": {"Si 3p": {"electrons_per_atom": 0.9, "centre_eV": -4.45, "lower_mark_eV": -6.7, "upper_mark_eV": -1.7}, "O 2p": {"electrons_per_atom": 5.2, "centre_eV": -2.57, "lower_mark_eV": -6.7, "upper_mark_eV": -0.3}}, "shares_within_0.3_eV_of_the_valence_band_top_percent": {"O 2p": 98, "Si 3p": 1, "the rest": 1}, "shares_within_0.3_eV_of_the_conduction_band_bottom_percent": {"Si 3p": 6, "O 2p": 3, "the rest": 91}, "shares_of_the_highest_filled_state_percent": {"O 2p": 99, "the rest": 1}, "shares_of_the_lowest_empty_state_percent": {"O 2p": 2, "the rest": 98}}, "structure": {"cell": {"a": 10.13}, "sites": [["Si", "24d", 0.375, 0, 0.25], ["O", "48g", 0.125, 0.2821, 0.9679]], "relaxed_in": "r²SCAN", "starting_structure": "a calculated one from the Open Quantum Materials Database"}, "ground_state": {"method": "r²SCAN", "program": "our DFT code", "energy_above_hull_meV_per_atom": 14, "magnetic_order": "none"}, "notes_on_the_results": {"notes": ["The rest of the states lies in shells that aren't named, such as most elements' outer s, or in no orbital, as between the atoms. At the conduction-band bottom it is so large that the named shells are a poor description.", "The remaining notes are on the crystal's structure and ground state.", "The crystal lies 14 meV per atom above another structure of this formula, a measured one (COD 9005017) in space group P3_221."]}, "run_times": {"this_property": ["Our DFT code, r²SCAN single point with density of states (36 atoms, 4×4×4 k-mesh, 8×8×8 k-mesh for the density of states): 42 s on 16 vCPUs (Intel Xeon)."]}}